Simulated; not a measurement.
{"formula": "Ba2AgF8", "space_group": "Immm", "property": "band gap", "method": {"name": "HSE06, without phonons or spin–orbit coupling", "program": "dft", "known_error": "We have no test on such magnets, and in our tests on 44 magnetic insulators of 3d metals HSE06 missed the measured gap by 0.7 eV on average."}, "notes": ["Whether the gap is direct is judged in the zone of the magnetic cell, which is twice as large as the crystal's primitive cell and folds its bands.", "The remaining notes are on the crystal's structure and ground state.", "r²SCAN can choose the wrong magnetic order, or give one to a crystal that really has none."], "caution": "The crystal's structure or ground state is in some doubt; see the notes after the results.", "structure": {"cell": {"a": 4.692, "b": 5.313, "c": 13.539}, "sites": [["Ag", "2a", 0, 0, 0], ["Ba", "4i", 0, 0, 0.3189], ["F", "4h", 0, 0.1891, 0.5], ["F", "4j", 0.5, 0, 0.2204], ["F", "8l", 0, 0.2412, 0.1072]], "relaxed_in": "r²SCAN", "starting_structure": "a calculated one from the Alexandria database"}, "values": {"band_gap_eV": 3.03, "gap_type": "indirect", "least_direct_gap_eV": 3.14, "sizes_of_the_largest_moments_within_atomic_spheres_μB": {"F": 0.48}}, "ground_state": {"method": "r²SCAN", "program": "dft", "energy_above_hull_meV_per_atom": 40, "band_gap_eV": 1.46, "magnetic_order": "antiferromagnetic"}, "notes_on_the_results": {"notes": ["The remaining notes are on the crystal's structure and ground state.", "Started from a learned potential's guess instead, DFT relaxes the crystal into another form, with space group C2/m and 15.28 Å³ per atom, which is 29 meV per atom lower, and which the energy above the hull doesn't count."]}, "run_times": {"this_property": ["HSE06 single point with band energies (22 atoms, 30 k-points, bands at 6 k-points, spin-polarised): 64 s on 16 vCPUs (AMD EPYC)."]}}